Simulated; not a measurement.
{"formula": "BaNiPu2S4", "space_group": "Cmcm", "property": "orbital make-up of the electronic states", "method": {"name": "r²SCAN, with Löwdin's projections of the states", "program": "our DFT code", "known_error": "In our tests on 61 crystals, our DFT code and VASP agreed within 0.05 eV on a centre and 1 point on a share nine times in ten, but another choice of orbitals often changes a share by 10 to 60% of itself, and typically moves a centre by 0.1 eV, or by 0.3 for an early metal's d and 0.7 for a metal's p."}, "notes": ["Our DFT code projects the states on free atoms' orbitals, made orthogonal by Löwdin's method, and our own script averages over energy, so counts and shares are approximate.", "A shell's centre is the mean energy of the middle 80% of its filled states, over all its element's atoms, and its marks are the means around their 10% and 90% points. Its count includes its share of the bonds, so a formally empty shell has one too.", "Energies are from the Fermi level, and states are counted down to −12 eV, or −17 for Ba 5p, Pu 6d and S 3p. A shell may have gaps between its marks, so its centre is a mean and needn't be a level. Weight in a distant band can pull a mark far out, and the centre too.", "In reality the 5f states of Pu are much changed by spin–orbit coupling and by correlation, which are left out, so their figures are only a rough guide.", "Densities of states are of both spins, and are converged to about 5%, except beside narrow peaks and in dips. Those at the Fermi level are averaged over about 0.1 eV, so beside a steep edge they take in its tail.", "The rest of the states lies in shells that aren't named, such as most elements' outer s, or in no orbital, as between the atoms. Most metals' empty p shells aren't projected on, so their neighbours' counts and shares take in part of that weight.", "The empty d shell of Ba is projected on for the shares, and not for the counts.", "The d shells of Ba and Pu are wide enough to take in part of the neighbours' states, so their weight in the filled states and at the Fermi level can be too high.", "These states are calculated without spin–orbit coupling, which would split Ba 5p.", "The remaining notes are on the crystal's structure and ground state.", "A partly filled 5f shell has several states in r²SCAN, and a calculation can end in one that is up to 0.1 eV per atom above the lowest, with another gap and another ranking of the magnetic orders. In our tests, r²SCAN's volumes for metals with moments on plutonium ran from 6% too small to 10% too large.", "The ground state's moments on plutonium are the spins alone, without the orbital moments that spin–orbit coupling brings. The real moments on plutonium, and their order, may be quite different, and in many such metals they vanish.", "DFT can miss strong correlation in the 5f bands of plutonium, so the real states at the Fermi level may be quite different.", "r²SCAN can give a metal moments that are too large, or that the real one lacks, and can choose the wrong order."], "caution": "The crystal's structure or ground state is in some doubt; see the notes after the results.", "structure": {"cell": {"a": 4.007, "b": 13.611, "c": 13.587}, "sites": [["Ba", "4c", 0, 0.1027, 0.25], ["Ni", "4c", 0, 0.8373, 0.25], ["Pu", "8f", 0, 0.3648, 0.0609], ["S", "4a", 0, 0, 0], ["S", "4c", 0, 0.4281, 0.25], ["S", "8f", 0, 0.265, 0.6194]], "relaxed_in": "r²SCAN", "starting_structure": "a calculated one from the Alexandria database"}, "values": {"filled_shells": {"Ba 5p": {"electrons_per_atom": 6.0, "centre_eV": -14.02, "lower_mark_eV": -14.9, "upper_mark_eV": -13.1}, "Ni 3d": {"electrons_per_atom": 8.9, "centre_eV": -1.54, "lower_mark_eV": -4.0, "upper_mark_eV": -0.7}, "Pu 6d": {"electrons_per_atom": 2.2, "centre_eV": null, "lower_mark_eV": null, "upper_mark_eV": -1.2}, "Pu 5f": {"electrons_per_atom": 5.4, "centre_eV": -1.23, "lower_mark_eV": -2.5, "upper_mark_eV": -0.6}, "S 3p": {"electrons_per_atom": 4.7, "centre_eV": -4.32, "lower_mark_eV": -5.6, "upper_mark_eV": -2.8}}, "states_at_the_fermi_level_per_eV_per_atom": 0.11, "mean_states_per_eV_per_atom_in_ranges_from_the_fermi_level": {"−1.5 to 0 eV": 1.2, "−0.3 to 0 eV": null, "0 to 0.3 eV": 1.08, "0 to 1.5 eV": 0.49}, "shares_at_the_fermi_level_percent": {"Pu 5f": 72, "Ni 3d": 11, "Pu 6d": 7, "S 3p": 5, "Ba 5d": 2, "the rest": 2}, "states_at_the_fermi_level_per_eV_per_atom_of_its_element": {"Ba 5d": 0.021, "Ni 3d": 0.097, "Pu 6d": 0.033, "Pu 5f": 0.33, "S 3p": 0.012}}, "ground_state": {"method": "r²SCAN", "program": "our DFT code", "energy_above_hull_meV_per_atom": 36, "magnetic_order": "antiferromagnetic"}, "notes_on_the_results": {"notes": ["Part of Pu 6d lies far down, among the s bands, which pull its lower mark down to −13.9 eV, and can pull its centre too, which comes out at −5.52 eV, so neither is given as a value.", "No value is given for the mean density of states from −0.3 to 0 eV, since the k-mesh may be too coarse for it.", "Within 1.5 eV of the Fermi level the density of states, per eV and atom and averaged over about 0.1 eV, is highest (2.25) at −0.95 eV. It stays above half of that from −1.83 to −0.58 eV, which reaches beyond those 1.5 eV. Within 1.5 eV of the Fermi level it is lowest (0.073) at −0.10 eV.", "The remaining notes are on the crystal's structure and ground state.", "The ground state's bands, in r²SCAN, touch or overlap only slightly, and that functional can close a real gap."]}, "run_times": {"this_property": ["Our DFT code, r²SCAN single point with density of states, 2 runs (32 atoms, 81 k-points, 400-point k-mesh for the density of states, spin-polarised): 2.8 to 3.0 min each on 16 vCPUs (AMD EPYC).", "Of these, the runs added for the analysis of the shells (methods run: r²SCAN) used 49 vCPU-minutes.", "Of these, the runs added for the analysis of the Fermi level (methods run: r²SCAN) used 45 vCPU-minutes.", "A calculation may also rest on runs that weren't added for it."]}}